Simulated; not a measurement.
{"formula": "Zr4Zn2O", "space_group": "C2/m", "property": "phonon spectrum", "method": {"name": "harmonic phonons by finite displacements in r²SCAN", "program": "The DFT code for the forces and phonopy 4.13 for the interpolation, with our own scripts for the force constants and sums", "known_error": "In our tests on crystals that r²SCAN makes metals without moments, the entropy at 298 K was typically 2% from the measured one and at worst 13% too low (13 crystals), the highest optical frequency at Γ, without any longitudinal shift, typically 4% and at worst 14% (14), and the zone's boundary wasn't tested."}, "notes": ["The force constants are from frozen waves at 12 distinct wavevectors, on a superlattice that is at least 15 Å across.", "The electrons are smeared by 0.15 eV, which weakens any anomaly that comes from the Fermi surface.", "The sums over the modes are given whether or not the crystal survives to each temperature, and leave out anharmonicity, thermal expansion and the electrons' part.", "The k-points can move a metal's low modes far: in our tests a denser mesh raised one by half in one metal, and made a large imaginary one real in another.", "An instability that the Fermi surface causes between the calculated wavevectors could be missed, as could a weak one to a uniform strain.", "The Debye temperature is that of a Debye spectrum with the same mean frequency, and can lie far from the usual one, which rests on the sound waves.", "The dispersion's lines are in the reciprocal axes of the conventional cell, and run from Γ up to the wave that doubles the primitive cell. A point with * is interpolated, which is least sure for the lowest branches, and can make a real mode imaginary.", "Wavevectors q are in the reciprocal axes of the conventional cell."], "values": {"has_imaginary_modes": false, "highest_frequency_cm-1": 441, "optical_frequencies_at_gamma_cm-1": [114, 121, 122, 131, 156, 161, 162, 163, 167, 171, 186, 193, 209, 225, 255, 356, 424, 441], "frequencies_at_zone_boundary_cm-1": {"q = (1/2, 1/2, 1/2)": [50, 53, 85, 110, 125, 127, 132, 141, 151, 152, 165, 169, 178, 180, 197, 201, 211, 244, 347, 413, 430], "q = (1/2, 1/2, 0)": [51, 54, 74, 100, 126, 128, 131, 132, 153, 155, 166, 171, 182, 190, 191, 199, 224, 241, 350, 412, 431], "q = (1, 0, 0)": [53, 82, 111, 115, 119, 121, 124, 137, 140, 163, 166, 176, 180, 189, 198, 208, 210, 258, 364, 409, 438], "q = (0, 0, 1/2)": [70, 76, 81, 92, 103, 104, 138, 144, 146, 146, 156, 172, 180, 181, 188, 208, 242, 252, 360, 426, 439], "q = (1, 0, 1/2)": [80, 90, 91, 104, 111, 119, 141, 147, 150, 155, 156, 170, 175, 178, 206, 207, 228, 249, 360, 405, 437]}, "dispersion_cm-1": {"(ζ, 0, 0)": {"ζ = 0": [0, 0, 0, 114, 121, 122, 131, 156, 161, 162, 163, 167, 171, 186, 193, 209, 225, 255, 356, 424, 441], "ζ = 1/4*": [25, 36, 49, 108, 121, 121, 131, 151, 154, 160, 165, 168, 179, 188, 191, 202, 231, 253, 358, 423, 440], "ζ = 1/2*": [46, 70, 83, 105, 113, 117, 138, 144, 147, 153, 164, 172, 186, 189, 189, 195, 235, 252, 361, 418, 439], "ζ = 3/4*": [55, 82, 98, 110, 114, 121, 136, 136, 144, 161, 163, 173, 182, 187, 196, 196, 226, 256, 364, 412, 438], "ζ = 1": [53, 82, 111, 115, 119, 121, 124, 137, 140, 163, 166, 176, 180, 189, 198, 208, 210, 258, 364, 409, 438]}, "(0, ζ, 0)": {"ζ = 0": [0, 0, 0, 114, 121, 122, 131, 156, 161, 162, 163, 167, 171, 186, 193, 209, 225, 255, 356, 424, 441], "ζ = 1/4*": [78, 86, 89, 112, 119, 133, 137, 138, 149, 164, 165, 170, 181, 187, 193, 201, 228, 249, 353, 416, 432], "ζ = 1/2*": [50, 63, 78, 114, 116, 126, 127, 133, 148, 155, 163, 176, 178, 188, 197, 200, 215, 245, 349, 413, 431], "ζ = 3/4*": [79, 87, 90, 95, 120, 127, 134, 135, 152, 163, 171, 181, 185, 189, 198, 200, 220, 251, 355, 417, 429], "ζ = 1": [53, 82, 111, 115, 119, 121, 124, 137, 140, 163, 166, 176, 180, 189, 198, 208, 210, 258, 364, 409, 438]}, "(0, 0, ζ)": {"ζ = 0": [0, 0, 0, 114, 121, 122, 131, 156, 161, 162, 163, 167, 171, 186, 193, 209, 225, 255, 356, 424, 441], "ζ = 1/8*": [20, 21, 34, 107, 121, 122, 136, 146, 151, 163, 170, 171, 174, 183, 193, 205, 229, 255, 357, 425, 440], "ζ = 1/4*": [41, 42, 66, 96, 117, 121, 130, 142, 146, 157, 175, 176, 178, 181, 185, 205, 235, 254, 358, 425, 440], "ζ = 3/8*": [61, 62, 83, 95, 105, 114, 126, 141, 151, 151, 164, 175, 179, 180, 186, 207, 240, 253, 360, 426, 439], "ζ = 1/2": [70, 76, 81, 92, 103, 104, 138, 144, 146, 146, 156, 172, 180, 181, 188, 208, 242, 252, 360, 426, 439]}}, "density_of_states": {"bin_width_cm-1": 25, "percent_of_modes": [0, 1, 6, 7, 11, 16, 16, 16, 6, 5, 2, 0, 0, 2, 3, 0, 5, 5]}, "mean_frequency_cm-1": 187, "mean_frequency_by_element_cm-1": {"Zr": 154, "Zn": 155, "O": 387}, "debye_temperature_of_the_mean_frequency_K": 359, "widest_gap_cm-1": 88, "branch_groups": [{"branches": 18, "range_cm-1": [0, 258], "kinetic_energy_percent": {"Zr": 66, "Zn": 33}}, {"branches": 1, "range_cm-1": [346, 364], "kinetic_energy_percent": {"O": 93}}, {"branches": 2, "range_cm-1": [405, 441], "kinetic_energy_percent": {"O": 95}}], "zero_point_energy_meV_per_atom": 34.8, "vibrational_free_energy_meV_per_atom": {"50 K": 34, "100 K": 31, "200 K": 14, "298 K": -14, "600 K": -142, "1000 K": -371}, "vibrational_entropy_J_per_K_mol_atoms": {"50 K": 2.8, "100 K": 10.1, "200 K": 22.8, "298 K": 31.7, "600 K": 48.3, "1000 K": 60.9}, "isochoric_heat_capacity_J_per_K_mol_atoms": {"50 K": 6.4, "100 K": 14.9, "200 K": 21.1, "298 K": 23.0, "600 K": 24.4, "1000 K": 24.8}, "isochoric_specific_heat_at_298_K_J_per_g_K": 0.315, "mean_on_site_force_constant_N_per_m": {"Zr": 143, "Zn": 105, "O": 145}, "rms_displacement_along_one_axis_at_298_K_Å": {"Zr": 0.075, "Zn": 0.091, "O": 0.075}, "rms_displacement_along_one_axis_at_0_K_Å": {"Zr": 0.037, "Zn": 0.045, "O": 0.055}, "rms_displacement_by_axis_at_298_K_Å": {"Zr": {"a": 0.075, "b": 0.073, "c": 0.072}, "Zn": {"a": 0.087, "b": 0.111, "c": 0.084}, "O": {"a": 0.073, "b": 0.069, "c": 0.082}}}, "structure": {"cell": {"a": 11.202, "b": 3.385, "c": 7.944, "beta": 125.4}, "sites": [["Zr", "4i", 0.0971, 0, 0.3514], ["Zr", "4i", 0.3479, 0, 0.9464], ["Zn", "4i", 0.3782, 0, 0.3343], ["O", "2a", 0, 0, 0]], "relaxed_in": "r²SCAN", "starting_structure": "a calculated one from the Alexandria database"}, "ground_state": {"method": "r²SCAN", "program": "dft", "energy_above_hull_meV_per_atom": 26, "magnetic_order": "none"}, "notes_on_the_results": {"notes": ["The zone's boundary is listed only where a wave doubles the cell. The softest mode there has 59% of its kinetic energy on Zr and 40% on Zn."]}, "run_times": {"this_property": ["r²SCAN single point, 117 runs: from 17 s (7 atoms, 768 k-points) to 6.2 min (42 atoms, 128 k-points) on 16 vCPUs, summing to 4.1 h.", "phonopy, phonon spectrum and thermal properties from given force constants (7 atoms): 2 s on 4 vCPUs (AMD EPYC).", "phonopy, phonon density of states from given force constants (7 atoms): 1 s on 4 vCPUs (AMD EPYC).", "phonopy, phonon dispersion from given force constants (7 atoms): 1 s on 4 vCPUs (AMD EPYC).", "Together these used 65 vCPU-hours."]}}